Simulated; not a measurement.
{"formula": "ScFe6Ga6", "space_group": "Immm", "property": "electric field gradients and quadrupole couplings", "method": {"name": "r²SCAN", "program": "dft", "known_error": "In our tests on 74 crystals, none a known magnet or with a U, 83 quadrupole couplings lay typically 10% from the measured ones, but small ones can be far off, and in four salts with nearly degenerate d orbitals Fe's Mössbauer splittings were mostly 1.6 to 3 times too large."}, "notes": ["The gradients are for atoms at rest. Vzz is the tensor's principal value of largest size. A coupling is the size of eQVzz/h, for the isotope's tabulated quadrupole moment Q (Stone, IAEA, INDC(NDS)-0833, 2021). A site's number counts its element's sites in the structure's order.", "The gradients are those of the magnetic state, whose order, uneven filling of the orbitals or slight distortion can give a site a gradient or an asymmetry that the structure's symmetry forbids. Where it makes a site's atoms differ, the largest is given. An NQR line leaves out the hyperfine field of that order, which would split it.", "The remaining notes are on the crystal's structure and ground state.", "r²SCAN can give a metal moments that are too large, or that the real one lacks, and can choose the wrong order."], "caution": "Some of these results are doubtful; see the notes after them.", "values": {"sites": {"Sc": {"Vzz_1e21_V_per_m2": -1.46, "asymmetry": 0.33, "isotope": "45Sc", "quadrupole_coupling_size_MHz": 7.75, "highest_NQR_line_MHz": 1.64}, "Fe1": {"Vzz_1e21_V_per_m2": -6.39, "asymmetry": 0.67}, "Fe2": {"Vzz_1e21_V_per_m2": -5.94, "asymmetry": 0.62}, "Ga1": {"Vzz_1e21_V_per_m2": 7.53, "asymmetry": 0.16, "Vzz_axis": "along b (towards a neighbouring Sc)", "isotope": "69Ga", "quadrupole_coupling_size_MHz": 31.1, "highest_NQR_line_MHz": 15.6}, "Ga2": {"Vzz_1e21_V_per_m2": -11.5, "asymmetry": 0.63, "Vzz_axis": "along b", "isotope": "69Ga", "quadrupole_coupling_size_MHz": 47.6, "highest_NQR_line_MHz": 25.3}, "Ga3": {"Vzz_1e21_V_per_m2": -11.4, "asymmetry": 0.62, "Vzz_axis": "along b", "isotope": "69Ga", "quadrupole_coupling_size_MHz": 47.1, "highest_NQR_line_MHz": 25.0}}}, "structure": {"cell": {"a": 4.974, "b": 8.453, "c": 8.561}, "sites": [["Sc", "2a", 0, 0, 0], ["Fe", "4h", 0, 0.2571, 0.5], ["Fe", "8k", 0.25, 0.25, 0.25], ["Ga", "4g", 0, 0.3278, 0], ["Ga", "4i", 0, 0, 0.3416], ["Ga", "4j", 0.5, 0, 0.1791]], "relaxed_in": "r²SCAN", "starting_structure": "a measured one from the Crystallography Open Database"}, "ground_state": {"method": "r²SCAN", "program": "dft", "energy_above_hull_meV_per_atom": 0, "magnetic_order": "ferromagnetic"}, "notes_on_the_results": {"notes": ["By Löwdin's projections, Ga1's p orbital along the axis of Vzz holds 0.72 electrons, and the two across it 0.86 each on average; Ga2's p orbital along the axis of Vzz holds 1.00 electrons, and the two across it 0.71 each on average; Ga3's p orbital along the axis of Vzz holds 1.02 electrons, and the two across it 0.77 each on average. These counts move charge from anions to cations, so they compare only between sites with like neighbours, and to about 0.03 electron. In our tests such counts followed large changes of a gradient, but not always those of about 10%.", "At Sc, Fe1 and Fe2, a coarser mesh of k-points may change the gradient by up to a quarter, or by 0.04 × 10²¹ V/m² where it is small."]}, "run_times": {"this_property": ["r²SCAN single point with electric field gradients, 2 runs (13 atoms, spin-polarised): 36 s (500 k-points) and 61 s (1,215 k-points) on 16 vCPUs.", "r²SCAN single point (13 atoms, 576 k-points, spin-polarised): 65 s on 16 vCPUs (Intel Xeon).", "Together these used 43 vCPU-minutes."]}}